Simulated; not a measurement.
{"formula": "Mg(OH)2", "space_group": "P-3m1", "property": "the optical frequencies, with the atoms that move in each", "method": {"name": "lattice dynamics at Γ, starting from the crystal as relaxed in HSE06+D3", "program": "our DFT code", "run_in": "HSE06+D3", "as_run": ["Our DFT code calculated the vibrations at Γ by perturbation theory in HSE06+D3, for the relaxed crystal."], "in_general": "The harmonic frequencies at the zone centre of the primitive cell are calculated in the ground state's own method and magnetic order, for a metal or an insulator. They leave out the longitudinal shift, anharmonicity and the rest of the zone, so they can't show that a crystal is stable. Against 15 or more crystals' measurements, r²SCAN's and HSE06's highest frequency was typically 2 or 3% off, more if soft. Our DFT code gives the force constants, or VASP the forces on displaced atoms, from which our own scripts take them. The scripts impose the crystal's symmetry and the acoustic sum rule, and find the modes."}, "notes": ["Our DFT code calculated the vibrations at Γ by perturbation theory in HSE06+D3, for the relaxed crystal."], "structure": {"cell": {"a": 3.119, "c": 4.582}, "sites": [["Mg", "1a", 0, 0, 0], ["O", "2d", "1/3", "2/3", 0.2259], ["H", "2d", "1/3", "2/3", 0.4346]], "relaxed_in": "HSE06+D3", "starting_structure": "a measured one from the Crystallography Open Database"}, "values": {"lowest_optical_vibration_at_Γ_in_cm⁻¹": 295, "highest_vibration_at_Γ_without_the_longitudinal_shift_in_cm⁻¹": 3901}, "notes_on_the_results": {"notes": ["Optical vibrations at Γ in cm⁻¹, each with the element that has the largest share of its kinetic energy: 295 (×2, 99% O), 383 (×2, 58% Mg), 417 (×2, 91% H), 474 (94% O), 494 (58% Mg), 872 (×2, 99% H), 3852 (94% H), 3901 (94% H). In a polar crystal these are the transverse frequencies.", "Each element's frequency in cm⁻¹, if one of its atoms moved in every primitive cell, all in step, with the other atoms held, as a root mean square over sites and directions: Mg 324, O 628 and H 2242. That leaves out the forces between an atom and its own copies, the nearest 3.1 Å away, so an atom that moved alone could be far faster. The root mean square of all the frequencies at Γ, with the three acoustic ones as zero, is 1480 cm⁻¹."]}, "run_times": {"this_calculation": ["Our DFT code, HSE06+D3 DFPT Γ-point phonons with their ground state (5 atoms, 288 k-points): 78 s on 16 vCPUs (Intel Xeon)."]}}